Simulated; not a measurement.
{"material": "ScB₁₂ on 3C-SiC(001)", "family": "contacts to silicon carbide", "design": {"semiconductor": "3C-SiC", "face": "(001)", "contact": "ScB12"}, "name": "ScB₁₂ on 3C-SiC(001)", "semiconductor": "3C-SiC", "semiconductor_face": "(001)", "contact": "ScB12", "contact_structure": "relaxed from COD 1511397", "contact_space_group": "Fm-3m", "spin": "none, so any magnetic order is left out", "terminating_element": null, "segregated_element": null, "method": "Periodic cells of alternating semiconductor and contact, each with two interfaces and its own orientation of the contact, which takes the strain. The learned potential PET-MAD chose each cell's endings and arrangement. Our DFT code then relaxed all but the semiconductor's middle in r²SCAN (PAW, 480 eV). A barrier joins r²SCAN's Fermi level to the bulk's HSE06 band edges through the electrostatic potential in that middle, with spin–orbit coupling in the valence edge. It and the interface energy are means of the cell's two interfaces. The interface energy is against the bulk semiconductor and the strained contact, whose strain energy is the learned potential's, at the chemical potentials given, which are in the middle of any range that is left free, and against the pure element for any added atoms. That with no reservoir has each cell at the potentials that favour it least, of those that the two crystals allow. A relaxation has settled once its forces are under 0.12 eV/Å and the next step promises under 0.03 eV, or once they are under 0.35 eV/Å and two steps have gained under 0.03 eV.", "check_against_measurements": {"summary": "This method failed its comparison with measurements on such contacts. Against 8 published barriers of cleanly laid or reacted contacts on bare 6H-SiC, it was 0.39 eV off (root mean square), and 0.18 eV too high on average. Seven more, on oxygen-covered 3C-SiC, were 0.71 eV too low. Over all 15, the difference between two contacts was 0.51 eV off, which is worse than the 0.41 eV of predicting none, and had the right sign in only 12 of 23 pairs that differ by 0.2 eV or more. Most compounds, and interface energies, are unchecked. The calculated gaps are 0.11 to 0.14 eV under the measured ones in Hara's thesis (Kyoto University). So these values are this method's, and aren't known to be a real contact's.", "properties": {}}, "notes": ["with one cell, the barrier is that of the arrangement found, and another search could give a different one", "every interface is clean and at 0 K; the search lets the outer 3 to 4 Å of each crystal mix, which for a reactive metal can take up most or all of the contact, as that may be only 11 Å thick", "the search is short and can miss the lowest arrangement, and the barriers have no image lowering or band bending", "the k-mesh is shifted to leave out the zone's centre, so states at a band's very edge aren't sampled; a negative barrier means that the Fermi level lies in the band, and its size is rough", "VASP supplied the band edges' small steps from the k-mesh to the true extrema, and the spin–orbit shift"], "electron_barrier_eV": 0.43, "hole_barrier_eV": 1.79, "hse06_band_gap_eV": 2.22, "interface_energy_J_per_m2": 2.16, "interface_energy_with_no_reservoir_J_per_m2": 2.43, "values_are": "means over the cells", "cells_without_a_result": 0, "barrier_standard_error_eV": 0.27, "barrier_standard_error_is": "from the 0.27 eV by which such a contact's cells usually scatter", "chemical_potentials_against_the_elements_eV": {"Si": -0.36, "C": -0.36, "Sc": -1.49, "B": -0.12}, "cells": [{"contact_face": "(100)", "contact_strains_percent": [-7.0, -7.0], "area_angstrom2": 47.4, "formula": "C50B86Sc8Si49", "electron_barrier_eV": 0.43, "hole_barrier_eV": 1.79, "interface_energy_J_per_m2": 2.16, "rough_electron_barriers_at_the_semiconductors_upper_and_lower_faces_from_the_field_in_its_middle_eV": [0.19, 0.67], "k_mesh": [4, 4, 1], "largest_force_eV_per_angstrom": 0.115, "relaxation_settled": true, "thickest_mixed_layer_angstrom": 0.0, "contact_atoms": 94, "contact_atoms_over_3.6_angstrom_from_the_semiconductors": 60, "structure_from_the_learned_potential": {"lattice_angstrom": [[3.079, 6.157, 0.0], [-6.157, 3.079, 0.0], [2.284, 1.282, 36.951]], "species": ["B", "B", "B", "B", "B", "B", "B", "B", "Sc", "B", "Sc", "B", "B", "B", "B", "B", "B", "B", "B", "B", "B", "B", "B", "Si", "Si", "Si", "B", "Si", "C", "C", "C", "C", "C", "Si", "Si", "Si", "Si", "Si", "C", "C", "C", "C", "C", "Si", "Si", "Si", "Si", "Si", "C", "C", "C", "C", "C", "Si", "Si", "Si", "Si", "Si", "C", "C", "C", "C", "C", "Si", "Si", "Si", "Si", "Si", "C", "C", "C", "C", "C", "Si", "Si", "Si", "Si", "Si", "C", "C", "C", "C", "C", "Si", "Si", "Si", "Si", "Si", "C", "C", "C", "C", "C", "Si", "Si", "Si", "Si", "Si", "C", "C", "C", "C", "C", "Si", "Si", "Si", "Si", "Si", "C", "C", "C", "C", "C", "Si", "Si", "Si", "Si", "Si", "C", "C", "C", "C", "C", "B", "B", "B", "B", "B", "B", "Sc", "B", "Sc", "B", "B", "B", "B", "B", "B", "B", "B", "B", "B", "B", "B", "B", "B", "B", "B", "B", "B", "B", "Sc", "Sc", "B", "B", "B", "B", "B", "B", "B", "B", "B", "B", "B", "B", "B", "B", "B", "B", "B", "B", "B", "B", "B", "B", "B", "B", "Sc", "Sc", "B", "B", "B", "B", "B", "B", "B", "B", "B", "B", "B", "B", "B", "B"], "cartesian_positions_angstrom": [[-1.163, 5.486, -14.761], [-1.984, 3.758, -14.752], [0.422, 0.866, -14.559], [2.604, 5.298, -14.563], [-0.356, 4.042, -14.623], [-2.79, 5.201, -14.592], [-1.274, 0.657, -14.303], [-1.866, 8.584, -14.285], [1.502, 3.084, -13.495], [-0.298, 5.071, -13.255], [-0.032, 7.692, -13.018], [-1.087, 3.364, -13.226], [1.316, 5.606, -13.167], [-2.817, 4.171, -13.208], [-2.038, 5.88, -13.208], [-0.501, 1.757, -13.144], [-4.434, 3.623, -13.132], [-2.661, 7.481, -13.131], [-5.496, 4.258, -11.966], [-1.517, 4.623, -11.997], [2.31, 4.967, -11.934], [-0.994, 0.603, -11.92], [-2.178, 8.614, -11.91], [-1.235, 7.739, -10.299], [1.176, 4.617, -10.29], [-1.884, 1.497, -10.282], [-1.232, 4.624, -10.25], [-4.768, 4.627, -10.202], [-1.522, 6.08, -9.359], [-1.502, 3.163, -9.358], [1.531, 3.079, -9.249], [-4.572, 3.112, -9.195], [1.482, 6.137, -9.18], [-3.038, 6.151, -8.226], [-0.037, 3.072, -8.171], [-3.015, 3.126, -8.165], [3.054, 6.15, -8.162], [-0.048, 6.147, -8.141], [-3.07, 7.681, -7.103], [-3.079, 1.561, -7.082], [-3.058, 4.647, -7.08], [-0.008, 1.536, -7.079], [-0.02, 4.603, -7.067], [-4.613, 4.624, -5.999], [1.539, 4.608, -6.0], [-1.538, 7.707, -5.995], [-1.545, 1.536, -5.986], [-1.541, 4.622, -5.971], [-4.62, 3.086, -4.904], [1.54, 3.078, -4.902], [1.54, 6.149, -4.904], [-1.542, 3.077, -4.893], [-1.537, 6.167, -4.897], [0.0, 6.157, -3.81], [-3.079, 3.079, -3.81], [-3.079, 6.157, -3.81], [0.0, 0.0, -3.81], [0.0, 3.079, -3.81], [-3.079, 1.539, -2.721], [-3.079, 4.618, -2.721], [-3.079, 7.696, -2.721], [0.0, 1.539, -2.721], [0.0, 4.618, -2.721], [1.539, 4.618, -1.633], [-1.539, 1.539, -1.633], [-1.539, 4.618, -1.633], [-1.539, 7.696, -1.633], [-4.618, 4.618, -1.633], [1.539, 6.157, -0.544], [-1.539, 3.079, -0.544], [-1.539, 6.157, -0.544], [-4.618, 3.079, -0.544], [1.539, 3.079, -0.544], [-3.079, 6.157, 0.544], [0.0, 0.0, 0.544], [0.0, 3.079, 0.544], [0.0, 6.157, 0.544], [-3.079, 3.079, 0.544], [-3.079, 7.696, 1.633], [0.0, 1.539, 1.633], [0.0, 4.618, 1.633], [-3.079, 1.539, 1.633], [-3.079, 4.618, 1.633], [-1.539, 4.618, 2.721], [-1.539, 7.696, 2.721], [-4.618, 4.618, 2.721], [1.539, 4.618, 2.721], [-1.539, 1.539, 2.721], [-1.539, 6.157, 3.81], [-4.618, 3.079, 3.81], [1.539, 3.079, 3.81], [1.539, 6.157, 3.81], [-1.539, 3.079, 3.81], [0.0, 3.075, 4.898], [0.0, 6.155, 4.896], [-3.078, 3.079, 4.901], [-3.081, 6.155, 4.897], [0.003, -0.003, 4.897], [0.002, 7.693, 5.988], [0.002, 4.617, 5.987], [-3.083, 7.692, 5.988], [0.008, 1.534, 5.992], [-3.085, 4.622, 5.997], [-1.541, 7.702, 7.067], [-1.539, 4.615, 7.07], [-1.531, 1.515, 7.07], [1.537, 4.607, 7.08], [-4.619, 4.63, 7.099], [-1.527, 3.052, 8.123], [-1.528, 6.176, 8.162], [-4.648, 3.074, 8.175], [1.542, 6.119, 8.195], [1.546, 3.106, 8.219], [-3.072, 3.095, 9.176], [-0.003, 6.122, 9.247], [-0.023, 3.082, 9.267], [-3.048, 6.171, 9.28], [-0.01, 0.003, 9.296], [-2.986, 4.598, 10.168], [-0.219, 1.579, 10.347], [-3.086, 1.557, 10.354], [-0.156, 4.545, 10.396], [-2.812, 7.699, 10.549], [-1.657, 4.71, 10.906], [-1.688, 1.714, 11.016], [-1.341, 7.912, 11.207], [0.694, 3.943, 11.688], [-3.825, 7.138, 11.821], [-0.38, 1.11, 11.875], [-4.246, 4.565, 11.923], [-2.964, 8.726, 11.942], [0.332, 6.151, 12.147], [-1.715, 5.102, 12.546], [-4.606, 2.329, 12.911], [-1.557, 1.754, 12.926], [-3.026, 6.091, 13.063], [-0.226, 4.225, 13.113], [-0.044, 2.484, 13.21], [-1.631, 3.366, 13.373], [-3.063, 7.759, 13.388], [-1.568, 6.831, 13.406], [-4.278, 3.488, 14.252], [1.158, 6.791, 14.328], [-3.528, 5.172, 14.369], [0.358, 5.071, 14.435], [-5.177, 4.962, 14.479], [2.033, 5.299, 14.574], [-0.491, 6.524, 14.616], [-2.65, 3.728, 14.626], [-4.429, 5.857, 15.802], [0.239, 7.447, 15.828], [-0.811, 2.84, 15.88], [-2.347, 7.431, 15.987], [-2.388, 4.9, 15.829], [2.254, 6.441, 15.82], [-3.444, 2.828, 15.822], [1.26, 4.382, 15.839], [-5.4, 3.839, 15.778], [-0.79, 5.391, 15.851], [-4.526, 3.136, 17.087], [0.116, 4.669, 17.096], [-3.292, 5.596, 17.088], [-1.729, 0.991, 17.085], [-4.744, 4.786, 17.266], [-0.105, 6.326, 17.298], [-3.067, 3.946, 17.268], [1.564, 5.491, 17.3], [-2.789, 6.602, 18.341], [-1.237, 1.995, 18.323], [-1.941, 8.292, 18.345], [-0.401, 3.66, 18.328], [-1.122, 6.826, 18.536], [0.414, 2.207, 18.508], [-3.601, 8.068, 18.551], [-2.058, 3.447, 18.505], [-2.83, 8.993, 19.776], [-1.376, 4.326, 19.789], [0.713, 5.898, 19.852], [-3.902, 4.368, 19.758], [-0.84, 7.992, 19.778], [0.702, 3.281, 19.794], [-1.888, 5.9, 19.773], [-0.27, 1.329, 19.792], [-3.886, 6.888, 19.778], [-2.353, 2.368, 19.786], [-2.981, 6.189, 21.064], [-1.432, 1.609, 20.997], [-4.818, 2.54, 21.065], [-0.225, 4.043, 21.005], [-3.208, 7.865, 21.159], [-1.668, 3.233, 21.328], [-1.516, 7.021, 21.172], [0.015, 2.416, 21.321]]}, "structure_relaxed_in_r2scan": {"lattice_angstrom": [[3.079, 6.157, 0.0], [-6.157, 3.079, 0.0], [2.346, 1.397, 36.864]], "species": ["B", "B", "B", "B", "B", "B", "B", "B", "Sc", "B", "Sc", "B", "B", "B", "B", "B", "B", "B", "B", "B", "B", "B", "B", "Si", "Si", "Si", "B", "Si", "C", "C", "C", "C", "C", "Si", "Si", "Si", "Si", "Si", "C", "C", "C", "C", "C", "Si", "Si", "Si", "Si", "Si", "C", "C", "C", "C", "C", "Si", "Si", "Si", "Si", "Si", "C", "C", "C", "C", "C", "Si", "Si", "Si", "Si", "Si", "C", "C", "C", "C", "C", "Si", "Si", "Si", "Si", "Si", "C", "C", "C", "C", "C", "Si", "Si", "Si", "Si", "Si", "C", "C", "C", "C", "C", "Si", "Si", "Si", "Si", "Si", "C", "C", "C", "C", "C", "Si", "Si", "Si", "Si", "Si", "C", "C", "C", "C", "C", "Si", "Si", "Si", "Si", "Si", "C", "C", "C", "C", "C", "B", "B", "B", "B", "B", "B", "Sc", "B", "Sc", "B", "B", "B", "B", "B", "B", "B", "B", "B", "B", "B", "B", "B", "B", "B", "B", "B", "B", "B", "Sc", "Sc", "B", "B", "B", "B", "B", "B", "B", "B", "B", "B", "B", "B", "B", "B", "B", "B", "B", "B", "B", "B", "B", "B", "B", "B", "Sc", "Sc", "B", "B", "B", "B", "B", "B", "B", "B", "B", "B", "B", "B", "B", "B"], "cartesian_positions_angstrom": [[-1.215, 5.447, -14.728], [-2.027, 3.765, -14.715], [0.372, 0.831, -14.474], [2.566, 5.308, -14.482], [-0.394, 4.015, -14.576], [-2.845, 5.199, -14.536], [-1.323, 0.652, -14.253], [-1.905, 8.558, -14.221], [1.452, 3.075, -13.422], [-0.331, 5.056, -13.204], [-0.054, 7.698, -12.986], [-1.149, 3.345, -13.165], [1.251, 5.607, -13.113], [-2.871, 4.167, -13.141], [-2.065, 5.869, -13.14], [-0.574, 1.768, -13.087], [-4.453, 3.606, -13.06], [-2.678, 7.439, -13.062], [-5.563, 4.242, -11.95], [-1.56, 4.609, -11.983], [2.287, 4.958, -11.918], [-1.031, 0.57, -11.911], [-2.206, 8.626, -11.894], [-1.25, 7.734, -10.281], [1.131, 4.61, -10.255], [-1.893, 1.486, -10.263], [-1.217, 4.616, -10.238], [-4.805, 4.641, -10.181], [-1.531, 6.078, -9.343], [-1.514, 3.151, -9.349], [1.526, 3.076, -9.226], [-4.581, 3.117, -9.198], [1.487, 6.133, -9.165], [-3.043, 6.147, -8.218], [-0.049, 3.059, -8.162], [-3.022, 3.126, -8.16], [3.049, 6.15, -8.151], [-0.053, 6.153, -8.135], [-3.075, 7.681, -7.099], [-3.078, 1.561, -7.072], [-3.059, 4.642, -7.069], [-0.006, 1.532, -7.064], [-0.021, 4.601, -7.067], [-4.613, 4.62, -5.991], [1.536, 4.607, -5.999], [-1.542, 7.708, -5.994], [-1.543, 1.534, -5.98], [-1.541, 4.62, -5.97], [-4.618, 3.082, -4.897], [1.541, 3.078, -4.899], [1.539, 6.148, -4.9], [-1.541, 3.075, -4.89], [-1.536, 6.167, -4.896], [0.0, 6.157, -3.81], [-3.079, 3.079, -3.81], [-3.079, 6.157, -3.81], [0.0, 0.0, -3.81], [0.0, 3.079, -3.81], [-3.079, 1.539, -2.721], [-3.079, 4.618, -2.721], [-3.079, 7.696, -2.721], [0.0, 1.539, -2.721], [0.0, 4.618, -2.721], [1.539, 4.618, -1.633], [-1.539, 1.539, -1.633], [-1.539, 4.618, -1.633], [-1.539, 7.696, -1.633], [-4.618, 4.618, -1.633], [1.539, 6.157, -0.544], [-1.539, 3.079, -0.544], [-1.539, 6.157, -0.544], [-4.618, 3.079, -0.544], [1.539, 3.079, -0.544], [-3.079, 6.157, 0.544], [0.0, 0.0, 0.544], [0.0, 3.079, 0.544], [0.0, 6.157, 0.544], [-3.079, 3.079, 0.544], [-3.079, 7.696, 1.633], [0.0, 1.539, 1.633], [0.0, 4.618, 1.633], [-3.079, 1.539, 1.633], [-3.079, 4.618, 1.633], [-1.539, 4.618, 2.721], [-1.539, 7.696, 2.721], [-4.618, 4.618, 2.721], [1.539, 4.618, 2.721], [-1.539, 1.539, 2.721], [-1.539, 6.157, 3.81], [-4.618, 3.079, 3.81], [1.539, 3.079, 3.81], [1.539, 6.157, 3.81], [-1.539, 3.079, 3.81], [-0.003, 3.077, 4.898], [-0.001, 6.157, 4.894], [-3.079, 3.08, 4.9], [-3.082, 6.158, 4.895], [0.004, -0.005, 4.897], [0.001, 7.69, 5.989], [-0.0, 4.618, 5.986], [-3.08, 7.689, 5.989], [0.007, 1.53, 5.99], [-3.088, 4.623, 5.992], [-1.54, 7.694, 7.072], [-1.547, 4.619, 7.066], [-1.533, 1.514, 7.069], [1.536, 4.602, 7.074], [-4.618, 4.63, 7.095], [-1.532, 3.054, 8.104], [-1.532, 6.173, 8.174], [-4.647, 3.071, 8.168], [1.532, 6.104, 8.191], [1.548, 3.102, 8.206], [-3.072, 3.1, 9.171], [-0.01, 6.115, 9.268], [-0.026, 3.09, 9.239], [-3.056, 6.182, 9.303], [-0.011, 0.0, 9.281], [-2.964, 4.603, 10.16], [-0.249, 1.578, 10.272], [-3.08, 1.567, 10.375], [-0.153, 4.501, 10.43], [-2.8, 7.721, 10.572], [-1.641, 4.734, 10.922], [-1.656, 1.758, 10.944], [-1.324, 7.896, 11.259], [0.693, 3.906, 11.767], [-3.834, 7.216, 11.881], [-0.326, 1.193, 11.837], [-4.112, 4.605, 11.99], [-2.989, 8.804, 11.935], [0.54, 6.09, 12.167], [-1.67, 5.266, 12.522], [-4.653, 2.453, 12.917], [-1.519, 1.825, 12.897], [-2.981, 6.204, 13.117], [-0.235, 4.294, 13.184], [0.002, 2.569, 13.109], [-1.653, 3.425, 13.296], [-3.065, 7.866, 13.373], [-1.496, 6.922, 13.306], [-4.283, 3.568, 14.24], [1.195, 6.886, 14.298], [-3.507, 5.284, 14.386], [0.366, 5.146, 14.465], [-5.151, 5.047, 14.421], [2.034, 5.407, 14.566], [-0.44, 6.624, 14.561], [-2.663, 3.828, 14.567], [-4.46, 5.935, 15.772], [0.256, 7.541, 15.804], [-0.78, 2.987, 15.703], [-2.338, 7.485, 15.788], [-2.35, 4.978, 15.807], [2.273, 6.56, 15.802], [-3.423, 2.909, 15.783], [1.295, 4.465, 15.828], [-5.4, 3.964, 15.756], [-0.784, 5.522, 15.829], [-4.519, 3.217, 17.052], [0.134, 4.774, 17.068], [-3.277, 5.696, 17.048], [-1.717, 1.093, 17.076], [-4.718, 4.871, 17.238], [-0.085, 6.419, 17.298], [-3.071, 4.045, 17.237], [1.577, 5.597, 17.291], [-2.768, 6.716, 18.294], [-1.221, 2.1, 18.292], [-1.937, 8.363, 18.297], [-0.389, 3.763, 18.287], [-1.103, 6.918, 18.549], [0.424, 2.313, 18.449], [-3.59, 8.168, 18.56], [-2.041, 3.543, 18.444], [-2.754, 9.106, 19.76], [-1.405, 4.409, 19.758], [0.725, 5.997, 19.864], [-3.886, 4.468, 19.716], [-0.846, 8.145, 19.759], [0.727, 3.344, 19.765], [-1.932, 5.981, 19.757], [-0.206, 1.446, 19.761], [-3.849, 6.933, 19.762], [-2.347, 2.504, 19.756], [-2.962, 6.289, 21.09], [-1.413, 1.701, 20.952], [-4.802, 2.638, 21.09], [-0.214, 4.149, 20.964], [-3.189, 7.962, 21.135], [-1.635, 3.317, 21.309], [-1.502, 7.124, 21.152], [0.013, 2.527, 21.3]]}}], "notes_on_the_results": {"notes": ["the search could add or remove atoms at the chemical potentials given, as if from a reservoir, and the interface energy includes what that gained; had the two crystals been their only source, with pure elements left over, the same cells would give 2.43 J/m², or less if those elements reacted in turn"]}, "run_times": ["structure search with the learned potential PET-MAD (193 atoms): 935 s on 16 vCPUs (AMD EPYC).", "r²SCAN relaxation in our DFT code (193 atoms): 129 s on 16 vCPUs (AMD EPYC).", "r²SCAN single point in our DFT code (193 atoms): 922 s on 16 vCPUs (Intel Xeon)."]}